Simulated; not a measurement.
{"property": "hyperfine couplings of a paramagnetic defect, as ESR and ENDOR would see them", "host": "hexagonal La₂O₃", "formula": "La2O3", "defect": "N on a site of O next to Si on a site of La", "symbol": "N_O–Si_La", "charge": 1, "spin_S": "1/2", "lies_on": "site 1 of O's 2 kinds (6 La at a mean 2.73 Å in the crystal)", "method": "Every coupling is calculated by DFT, and not measured, in the plane-wave PAW program VASP 6.6.1 (a patched build), with the tensors as in Szász, Hornos, Marsman and Gali (Phys. Rev. B 88, 075202). Each is under its method's name: the screened hybrid HSE06; DD-PBE0, an unscreened hybrid with a share of 1/ε∞ = 0.225 of exact exchange (with ε∞ from r²SCAN in our DFT code); the meta-GGA r²SCAN; or the GGA PBEsol. With less exact exchange a trapped carrier tends to spread further. The cell has 120 sites, on r²SCAN's lattice from our DFT code, with the Γ point alone, a cutoff of 400 eV and the PAW files La_GW, N, O and Si_GW. The starting structure and the spin came from an earlier search over sites, shapes and spins, in r²SCAN and HSE06 in our DFT code. HSE06 relaxed it at that spin, aiming at forces under 0.05 eV/Å. Each method was then made self-consistent at that one structure and spin, from HSE06's orbitals. The contact term includes VASP's perturbative term for the core's polarisation at N and O, which VASP finds with a GGA's potential in every method. It leaves out the frozen core's polarisation at La and Si. No quadrupole coupling is given for La, as the field gradient there depends too much on the PAW file or on spin–orbit coupling. The calculation is scalar-relativistic, with no spin–orbit coupling, and so has no g shift and no orbital term. It has no vibrations either. Nuclear spins, moments and abundances are from EasySpin's table, after Stone (IAEA INDC(NDS)-0658 and 0650).", "lab_check": "For nuclei other than transition-metal guests' own, the method passed its check against 73 measured couplings of 45 centres: HSE06's median error in a coupling's size was 7%, with 65 within 30%. DD-PBE0's was 7%, r²SCAN's 10% and PBEsol's 19%. HSE06's median error in 16 measured quadrupole couplings' sizes was 8%, and 58 of 71 centres had the point group of their source's model. Signs weren't checked, and many of the measured values were read from abstracts or from others' tables. Another 8 measured centres have no finished calculation.", "known_error": "In tests in HSE06 on a few centres, the largest coupling of the atom with the most spin changed by up to 7% in a cell twice as large (5 centres, in SiC, AlN, Si₃N₄ and HfO₂), by up to 3% with a higher cutoff and finer grids (9 centres), and by under 1% when relaxed further (10). In the first two of those tests, weaker couplings changed by up to 11% and 6%. All of those were at the Γ point. For five more centres in smaller cells of InGaZnO₄, In₂O₃ and ZnO, three of them at a mean-value point, the higher cutoff and finer grids changed none by over 4%. In narrower gaps the spin reaches further, and the errors are larger: for Se⁺ in Si, in PBEsol, 512 sites on a mesh changed the nearest Si's coupling by about 20%, and a weaker one by over a factor of two. Each PAW file was tested on a few small radicals or free ions, against all-electron X2C in PySCF in the same functional, with the coupling's operator by our own code. Each isotope below has VASP's error in a for the worst test with s-like spin, and for the worst with pure p or d spin, whose a comes from polarisation alone, where there was such a test. Those errors are percentages of the all-electron HSE06 value, and a positive one lies on the side away from zero. With p or d spin, much of r²SCAN's and PBEsol's difference from HSE06 in a is this error in the core's treatment, so b and the atoms' spins compare the functionals more fairly. The field gradients weren't tested in that way. Quadrupole couplings of B, Zn, Ga, Ge and In may be somewhat off. Searching 61 defects again, with three times the random moves, found a lower state at 7 of their 183 stable charges (4%).", "definitions": "Couplings are for H = S·A·I, with the state's whole spin S, and include the sign of the isotope's magnetic moment. The isotropic part a is the contact term. The axial part b is half of the dipolar principal value of largest size, so an axial tensor has a + 2b along its axis and a − b across it. At g = 2, 28.0 MHz splits a line by 1 mT. Vzz is the electric field gradient's principal value of largest size, and η is |Vxx − Vyy|/|Vzz|. In the methods other than HSE06, b and Vzz are from the principal values whose axes lie nearest to HSE06's. An atom's spin is the net spin, in electrons, of all the space that is nearer to it than to any other atom, so a vacancy's is shared among its neighbours. The parts by angular momentum are those within its PAW sphere, which misses much of a diffuse orbital and can take in some of a neighbour's. Places are in Å from the defect's middle. They and the axes are in the Cartesian frame of the primitive cell below. A small v is a vacancy.", "notes": ["In the search this charge was never the lowest, at any Fermi level in the gap, so it would be seen only out of equilibrium, as after light or irradiation."], "structure_in_HSE06": {"in_words": "One Si lies 0.91 Å from a 7-fold site of La, with 4 O at 1.65 to 1.68 Å. One N lies 0.32 Å from a 6-fold site of O, with 5 La at 2.41 to 2.75 Å and 2 O at 2.98 to 3.00 Å. Those two atoms are 3.62 Å apart.", "atoms_as_element_x_y_z_spin": ["Si -1.10 0.63 -1.29 0.00", "N 1.10 -0.63 1.29 0.89", "O -1.09 -0.98 -0.94 0.02", "O 0.30 1.43 -0.96 0.02", "O -2.50 1.44 -0.97 0.00", "O -1.10 0.63 -2.97 0.00", "La 2.83 -1.62 2.64 0.06", "La 2.80 0.61 -0.38 0.00", "La 0.87 -2.72 -0.39 0.00", "La 0.84 1.76 2.62 0.00", "La -1.11 -1.61 2.61 0.00", "O 0.84 -2.78 3.34 0.00", "O 2.83 0.67 3.37 0.00", "O 2.85 -1.65 -1.12 0.00", "O -1.13 0.66 3.27 0.00", "La -3.12 1.79 -3.64 0.00", "La 0.90 1.79 -3.65 0.00", "La -1.11 -1.68 -3.67 0.00", "O 4.72 -0.47 1.10 0.00", "O 2.76 -3.87 1.09 0.00", "O -1.11 3.33 1.20 0.00", "O -3.43 -0.68 1.22 0.00", "O 2.63 2.79 1.00 0.00", "O -1.11 -3.66 0.99 0.00"]}, "spin_on_all_atoms_by_element": {"HSE06": {"La": 0.05, "N": 0.89, "O": 0.06, "Si": 0.0}, "DD-PBE0": {"La": 0.05, "N": 0.88, "O": 0.07, "Si": 0.0}, "r²SCAN": {"La": 0.05, "N": 0.87, "O": 0.08, "Si": 0.0}, "PBEsol": {"La": 0.06, "N": 0.83, "O": 0.11, "Si": 0.0}}, "isotopes": {"¹⁴N": {"I": "1", "γ/2π_MHz/T": 3.078, "Q_barn": 0.02044, "natural_abundance_percent": 99.632, "tests_on_radicals": {"with s-like spin": {"all_electron_a_in_HSE06_MHz": 127, "VASP's_error_percent": {"HSE06": 2, "r²SCAN": 13, "PBEsol": 5}}, "with pure p spin": {"all_electron_a_in_HSE06_MHz": 26.2, "VASP's_error_percent": {"HSE06": 6, "r²SCAN": 67, "PBEsol": 22}}, "VASP's_error_in_b_in_HSE06_percent": 3}}, "²⁹Si": {"I": "1/2", "γ/2π_MHz/T": -8.465, "natural_abundance_percent": 4.6832, "tests_on_radicals": {"with s-like spin": {"all_electron_a_in_HSE06_MHz": -416, "VASP's_error_percent": {"HSE06": 1, "r²SCAN": -5, "PBEsol": 2}}, "with pure p spin": {"all_electron_a_in_HSE06_MHz": -145, "VASP's_error_percent": {"HSE06": 3, "r²SCAN": -15, "PBEsol": 8}}, "VASP's_error_in_b_in_HSE06_percent": -1}}, "¹³⁹La": {"I": "7/2", "γ/2π_MHz/T": 6.061, "Q_barn": 0.2, "natural_abundance_percent": 99.91, "tests_on_radicals": {"with pure d spin": "none", "with s-like spin": {"all_electron_a_in_HSE06_MHz": 2920, "VASP's_error_percent": {"HSE06": -8, "r²SCAN": -11, "PBEsol": -17}}, "VASP's_error_in_b_in_HSE06_percent": -2}}, "¹⁷O": {"I": "5/2", "γ/2π_MHz/T": -5.774, "Q_barn": -0.0256, "natural_abundance_percent": 0.038, "tests_on_radicals": {"with s-like spin": {"all_electron_a_in_HSE06_MHz": -275, "VASP's_error_percent": {"HSE06": 3, "r²SCAN": 15, "PBEsol": 6}}, "with pure p spin": {"all_electron_a_in_HSE06_MHz": -58.8, "VASP's_error_percent": {"HSE06": 5, "r²SCAN": 69, "PBEsol": 19}}, "VASP's_error_in_b_in_HSE06_percent": 2}}}, "about_the_shells": "No symmetry was imposed on the runs. The approximate point group has those of the crystal's operations that keep the nearby atoms within 0.07 Å (0.2 Å in a flexible network, if its bonds match), and the main spins and their couplings within 15%, in HSE06 or on a mesh if one was run. Spins and tensors are averaged over it, since the supercell and its k-point often have less symmetry than the defect. Where they split like nuclei by more than that, the group found is too low. A shell is the nuclei of one element that lie about as far from the defect's middle and whose principal values match within about 5% of the largest, by symmetry or by chance. Its values are their mean, and its place, neighbours and axis are those of one of them. Only the defect's own atoms, those with the most spin and the most strongly coupled are given, and none that lies nearly as close to the defect's image in the next cell. The values are for one frozen structure, whose spin can be gathered on fewer atoms than ESR finds. A real centre that hops or tunnels between like distortions shows their average, and one on another of the host's sites may differ.", "approximate_point_group": "Cs", "shells": [{"nucleus": "¹⁴N", "count": 1, "role": "the defect's own and the one with the most spin in HSE06", "place_Å": "1.10 -0.63 1.29", "neighbours": "5 La at 2.41 to 2.75 Å", "spin_on_each_atom": {"HSE06": 0.885, "DD-PBE0": 0.882, "r²SCAN": 0.872, "PBEsol": 0.833}, "spin_in_its_sphere_in_HSE06": {"s": 0.017, "p": 0.54}, "isotropic_a_MHz": {"HSE06": 17.1, "DD-PBE0": 16.4, "r²SCAN": 41.3, "PBEsol": 15.7}, "core's_part_of_a_in_HSE06_MHz": -38.8, "axial_b_MHz": {"HSE06": 37.0, "DD-PBE0": 37.0, "r²SCAN": 37.3, "PBEsol": 34.4}, "principal_values_in_HSE06_MHz": [91.1, -20.1, -19.8], "axis_of_b_in_HSE06": "0.63 -0.36 0.69", "quadrupole_coupling_eQVzz/h_MHz": {"HSE06": 5.68, "DD-PBE0": 5.68, "r²SCAN": 5.64, "PBEsol": 5.33}, "η_in_HSE06": 0.01}, {"nucleus": "²⁹Si", "count": 1, "role": "the defect's own", "place_Å": "-1.10 0.63 -1.29", "from_the_nearest_atom_with_the_most_spin_Å": 3.62, "neighbours": "4 O at 1.65 to 1.68 Å", "spin_on_each_atom": {"HSE06": -0.001, "DD-PBE0": -0.001, "r²SCAN": -0.001, "PBEsol": 0.0}, "isotropic_a_MHz": {"HSE06": 0.86, "DD-PBE0": 0.85, "r²SCAN": 0.91, "PBEsol": 1.04}, "axial_b_MHz": {"HSE06": -0.36, "DD-PBE0": -0.37, "r²SCAN": -0.38, "PBEsol": -0.37}, "principal_values_in_HSE06_MHz": [1.27, 1.18, 0.13], "axis_of_b_in_HSE06": "0.64 -0.37 0.68"}, {"nucleus": "¹³⁹La", "count": 1, "place_Å": "2.83 -1.62 2.64", "from_the_nearest_atom_with_the_most_spin_Å": 2.41, "neighbours": "6 O at 2.39 to 2.73 Å and 1 N at 2.41 Å", "spin_on_each_atom": {"HSE06": 0.059, "DD-PBE0": 0.06, "r²SCAN": 0.062, "PBEsol": 0.065}, "spin_in_its_sphere_in_HSE06": {"s": 0.007, "p": 0.025, "d": 0.02, "f": 0.011}, "isotropic_a_MHz": {"HSE06": 282, "DD-PBE0": 278, "r²SCAN": 309, "PBEsol": 229}, "axial_b_MHz": {"HSE06": 63.6, "DD-PBE0": 64.0, "r²SCAN": 65.3, "PBEsol": 72.1}, "principal_values_in_HSE06_MHz": [409, 218, 218], "axis_of_b_in_HSE06": "0.74 -0.43 0.51"}, {"nucleus": "¹³⁹La", "count": 2, "place_Å": "0.87 -2.72 -0.39", "from_the_nearest_atom_with_the_most_spin_Å": 2.69, "neighbours": "6 O at 2.37 to 2.68 Å and 1 N at 2.69 Å", "spin_on_each_atom": {"HSE06": -0.002, "DD-PBE0": -0.001, "r²SCAN": -0.002, "PBEsol": -0.001}, "spin_in_its_sphere_in_HSE06": {"d": -0.002}, "isotropic_a_MHz": {"HSE06": -16.2, "DD-PBE0": -16.0, "r²SCAN": -18.4, "PBEsol": -17.1}, "axial_b_MHz": {"HSE06": 3.08, "DD-PBE0": 3.09, "r²SCAN": 3.15, "PBEsol": 3.0}, "principal_values_in_HSE06_MHz": [-20.8, -17.7, -10.0], "axis_of_b_in_HSE06": "-0.27 0.95 -0.14"}, {"nucleus": "¹³⁹La", "count": 2, "place_Å": "0.84 1.76 2.62", "from_the_nearest_atom_with_the_most_spin_Å": 2.75, "neighbours": "6 O at 2.35 to 2.88 Å and 1 N at 2.75 Å", "spin_on_each_atom": {"HSE06": -0.003, "DD-PBE0": -0.003, "r²SCAN": -0.004, "PBEsol": -0.002}, "spin_in_its_sphere_in_HSE06": {"d": -0.002}, "isotropic_a_MHz": {"HSE06": -15.7, "DD-PBE0": -15.2, "r²SCAN": -18.2, "PBEsol": -13.3}, "axial_b_MHz": {"HSE06": -1.55, "DD-PBE0": -1.54, "r²SCAN": -1.67, "PBEsol": -1.34}, "principal_values_in_HSE06_MHz": [-18.8, -15.5, -12.8]}, {"nucleus": "¹⁷O", "count": 1, "place_Å": "4.83 -2.79 3.24", "from_the_nearest_atom_with_the_most_spin_Å": 4.73, "neighbours": "4 La at 2.35 to 2.49 Å", "spin_on_each_atom": {"HSE06": 0.019, "DD-PBE0": 0.019, "r²SCAN": 0.023, "PBEsol": 0.032}, "spin_in_its_sphere_in_HSE06": {"s": 0.001, "p": 0.016}, "isotropic_a_MHz": {"HSE06": -9.19, "DD-PBE0": -9.09, "r²SCAN": -10.5, "PBEsol": -8.61}, "core's_part_of_a_in_HSE06_MHz": 2.53, "axial_b_MHz": {"HSE06": -3.14, "DD-PBE0": -3.17, "r²SCAN": -3.68, "PBEsol": -4.88}, "principal_values_in_HSE06_MHz": [-15.5, -6.07, -6.03], "axis_of_b_in_HSE06": "0.86 -0.50 0.07", "quadrupole_coupling_eQVzz/h_MHz": {"HSE06": -0.75, "DD-PBE0": -0.75, "r²SCAN": -0.66, "PBEsol": -0.62}, "η_in_HSE06": 0.73}, {"nucleus": "¹⁷O", "count": 2, "place_Å": "-1.09 -0.98 -0.94", "from_the_nearest_atom_with_the_most_spin_Å": 3.15, "neighbours": "1 Si at 1.65 Å and 3 La at 2.67 to 2.82 Å", "spin_on_each_atom": {"HSE06": 0.016, "DD-PBE0": 0.016, "r²SCAN": 0.018, "PBEsol": 0.022}, "spin_in_its_sphere_in_HSE06": {"s": 0.001, "p": 0.011}, "isotropic_a_MHz": {"HSE06": -4.63, "DD-PBE0": -4.56, "r²SCAN": -5.68, "PBEsol": -4.07}, "core's_part_of_a_in_HSE06_MHz": 1.85, "axial_b_MHz": {"HSE06": -2.5, "DD-PBE0": -2.54, "r²SCAN": -2.95, "PBEsol": -3.26}, "principal_values_in_HSE06_MHz": [-9.62, -2.19, -2.07], "axis_of_b_in_HSE06": "0.59 0.15 0.79", "quadrupole_coupling_eQVzz/h_MHz": {"HSE06": -3.15, "DD-PBE0": -3.13, "r²SCAN": -2.94, "PBEsol": -2.8}, "η_in_HSE06": 0.16}, {"nucleus": "¹⁷O", "count": 2, "place_Å": "2.83 0.67 3.37", "from_the_nearest_atom_with_the_most_spin_Å": 3.0, "neighbours": "4 La at 2.33 to 2.41 Å", "spin_on_each_atom": {"HSE06": 0.004, "DD-PBE0": 0.004, "r²SCAN": 0.004, "PBEsol": 0.006}, "spin_in_its_sphere_in_HSE06": {"p": 0.003}, "isotropic_a_MHz": {"HSE06": -0.17, "DD-PBE0": -0.15, "r²SCAN": -0.3, "PBEsol": 0.05}, "core's_part_of_a_in_HSE06_MHz": 0.44, "axial_b_MHz": {"HSE06": -0.88, "DD-PBE0": -0.89, "r²SCAN": -0.93, "PBEsol": -1.06}, "principal_values_in_HSE06_MHz": [-1.92, 0.87, 0.55], "axis_of_b_in_HSE06": "0.72 0.03 0.70", "quadrupole_coupling_eQVzz/h_MHz": {"HSE06": 0.29, "DD-PBE0": 0.29, "r²SCAN": 0.28, "PBEsol": 0.3}, "η_in_HSE06": 0.89}], "agreement_between_methods": {"about": "Each is against HSE06. The overlap is 1 − Σ|s − s′|/Σ(|s| + |s′|) over all atoms, and is 1 where their spins are the same. The counts and the mean are over the shells above that have a principal value of 5 MHz or more in HSE06, and the mean is of the changes' sizes, in the principal value whose axis lies nearest to that of HSE06's largest. DD-PBE0 has nearly HSE06's share of exact exchange in this host, so their agreement is little test.", "DD-PBE0": {"overlap_of_the_atoms'_spins": 1.0, "shells_with_the_same_sign_of_a": "6 of 6", "same_strongest_shell": true, "mean_change_in_the_largest_principal_value_percent": 1}, "r²SCAN": {"overlap_of_the_atoms'_spins": 0.98, "shells_with_the_same_sign_of_a": "6 of 6", "same_strongest_shell": true, "mean_change_in_the_largest_principal_value_percent": 16}, "PBEsol": {"overlap_of_the_atoms'_spins": 0.95, "shells_with_the_same_sign_of_a": "6 of 6", "same_strongest_shell": true, "mean_change_in_the_largest_principal_value_percent": 10}}, "host_crystal": {"space_group": "P-3m1", "primitive_cell_Å": ["3.9352 0.0000 0.0000", "-1.9676 3.4080 0.0000", "0.0000 0.0000 6.1270"], "supercell_matrix": [[2, 4, 0], [2, -2, 0], [-1, -2, -2]], "nearest_image_Å": 13.6}, "run_times": ["a rough start in PBEsol or PBEsol+U, an HSE06 relaxation, and the couplings in HSE06 and then in the three other methods, in VASP (120 atoms): 10,108 s on 16 vCPUs (AMD EPYC)."]}